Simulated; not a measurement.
{"formula": "ZnGeAsP", "space_group": "I2_12_12_1", "property": "second-order optical susceptibility", "method": {"name": "r²SCAN perturbation theory to third order, for the electrons at low frequency with the ions held", "program": "The DFT code, with our own scripts for the figures over directions", "known_error": "In our tests on CdTe, ZnGeP₂, GaAs and ZnO, whose gaps in r²SCAN are under 1.5 eV, the largest entries were 1.2, 1.2, 1.35 and 3.2 times those measured with infrared light (ZnO's by Zu et al., arXiv:2304.14532), and a smaller entry was far rougher."}, "notes": ["The response has local fields but no excitons, and keeps r²SCAN's own gap, which is about 1.2 eV on its k-mesh, though a mesh can miss the band edges.", "d is half of χ⁽²⁾, in Voigt's notation with x, y and z along a, b and c. Symmetry, and Kleinman's at low frequency, gives the entries that aren't listed, and all change sign in the inverted crystal.", "A powder's d is Kurtz and Perry's root mean square over orientations, which ignores phase matching. The largest d is a size, without its sign.", "A direction in square brackets is a lattice vector's.", "The remaining notes are on the crystal's structure and ground state.", "The gap in r²SCAN is typically 20 to 30% too narrow, by our tests."], "values": {"powder_d_pm_per_V": 110, "largest_d_with_pump_and_harmonic_polarised_alike_pm_per_V": 150, "light_polarised_for_that_d": "along [221]", "d_pm_per_V": {"d14": 130}, "refractive_indices_for_light_polarised": {"along a": 3.421, "along b": 3.415, "along c": 3.468}, "miller_ratio_pm_per_V": 0.087}, "structure": {"cell": {"a": 5.534, "b": 5.574, "c": 10.975}, "sites": [["Zn", "4c", 0, 0.25, 0.1166], ["Ge", "4c", 0, 0.25, 0.6223], ["As", "4a", 0.7533, 0, 0.25], ["P", "4b", 0.25, 0.992, 0]], "relaxed_in": "r²SCAN", "starting_structure": "a calculated one from the Materials Project"}, "ground_state": {"method": "r²SCAN", "program": "dft", "energy_above_hull_meV_per_atom": 7, "magnetic_order": "none"}, "notes_on_the_results": {"notes": ["Miller's ratio is the powder's d over the cube of the mean linear susceptibility. The run bounds its own numerical error at 0.30 pm/V in an entry of d."]}, "run_times": {"this_property": ["r²SCAN DFPT Raman tensors and χ⁽²⁾ with their ground state (8 atoms, 4×4×4 k-mesh, 10×10×10 k-mesh for the density and further k-points of its own for the field's response): 9.8 min on 16 vCPUs (AMD EPYC)."]}}